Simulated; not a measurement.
{"formula": "TlPmGeBr6", "space_group": "P312", "property": "effective masses", "method": {"name": "r²SCAN+rVV10 without spin–orbit coupling or phonons, as the bare bands' conductivity masses, averaged over each edge's carriers at 300 K", "program": "Our DFT code and BoltzTraP2 26.3.1", "known_error": "Without spin–orbit coupling, masses in compounds of Tl, Pb, Bi, Po or At can be far off, and in our tests on two lead chalcogenides were about four times the measured ones or more."}, "notes": ["A carrier's mass is the harmonic mean over directions.", "The distance to the next band is the least at one k-point, among the states within 0.1 eV of the edge.", "Spin–orbit coupling on its heavy atoms can change the masses markedly.", "Real 4f levels, which are left out, can lie within the gap, and then take the place of a band edge.", "Coordinates of k are in the reciprocal axes of the conventional cell.", "The remaining notes are on the crystal's structure and ground state.", "Pm is calculated as trivalent, with its 4f electrons held in the core, so their moment and levels are left out. Its PAW file is pslibrary's, regenerated with an added f projector that was set by agreement with VASP.", "The gap in r²SCAN+rVV10 is usually too narrow, but the 4f levels that are left out, above all Pr's and Tb's, can really lie inside a wide gap, and make the real one narrower still.", "With spin–orbit coupling a gap in r²SCAN+rVV10 is usually too narrow, so it needn't be nearer the real one than the gap without.", "The ground state's values with spin–orbit coupling are our DFT code's without it, plus the changes that VASP finds in r²SCAN, since our DFT code can't add it with our PAW files that hold 4f electrons in the core."], "caution": "The crystal's structure or ground state is in some doubt; see the notes after the results.", "values": {"electron_mass_mₑ": 1.3, "electron_masses_by_direction_mₑ": {"in the ab plane": 1.6, "along c": 0.97}, "electron_density_of_states_mass_mₑ": 4.4, "effective_density_of_conduction_states_at_300_K_per_cm3": 2.3e+20, "conduction_bottom_at": "near k = (0.44, −0.22, 0.28)", "distance_to_the_next_conduction_band_eV": 0.06, "hole_mass_mₑ": 1.4, "hole_masses_by_direction_mₑ": {"in the ab plane": 1.2, "along c": 2.1}, "hole_density_of_states_mass_mₑ": 1.5, "effective_density_of_valence_states_at_300_K_per_cm3": 4.6e+19, "valence_top_at": "Γ", "distance_to_the_next_valence_band_eV": 1.04}, "structure": {"cell": {"a": 7.324, "c": 6.863}, "sites": [["Tl", "1a", 0, 0, 0], ["Pm", "1d", "1/3", "2/3", 0.5], ["Ge", "1f", "2/3", "1/3", 0.5], ["Br", "6l", 0.3751, 0.0079, 0.2618]], "relaxed_in": "r²SCAN+rVV10", "starting_structure": "a calculated one from the Alexandria database"}, "ground_state": {"method": "r²SCAN+rVV10", "program": "our DFT code", "energy_above_hull_meV_per_atom": 55, "magnetic_order_without_4f_moments": "none"}, "notes_on_the_results": {"notes": ["The remaining notes are on the crystal's structure and ground state.", "The ground state's band edges weren't searched for again with spin–orbit coupling, so its gap with that may be too wide."]}, "run_times": {"this_property": ["Our DFT code, r²SCAN+rVV10 single point with band energies, 3 runs (9 atoms, 4×4×4 k-mesh): from 12 s (bands at 1 k-point) to 35 s (bands at 33 k-points) on 4 vCPUs (Intel Xeon), summing to 72 s.", "Our DFT code, r²SCAN+rVV10 single point with band energies, 4 runs (9 atoms, 4×4×4 k-mesh): from 18 s (bands at 261 k-points) to 29 s (bands at 320 k-points) on 16 vCPUs (Intel Xeon), summing to 95 s.", "BoltzTraP2, band interpolation and Boltzmann transport (9 atoms, 5 bands, 449 irreducible k-points): 14 s on 4 vCPUs (AMD EPYC).", "Together these used 31 vCPU-minutes."]}}